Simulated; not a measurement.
{"formula": "Ba3Ag2Zn", "space_group": "P4/mmm", "property": "relaxed structure and formation energy", "method": {"name": "r²SCAN", "program": "dft", "known_error": "On alloys and other crystals with few anions or none in our tests, it missed measured formation enthalpies by 0.05 eV per atom and volumes by 1.5% on average. Its competing phases and elements may have used any of our builds. Put on one zero, their energies agreed within 0.13 meV per atom in nine of ten, but about one magnetic run in fifty ended in another state."}, "notes": ["The hull is built from a list of measured and predicted phases of these elements, in the same method. Most of those were relaxed by a learned potential and then loosely by DFT, which in a few left the potential's cell as it was.", "In our tests the cohesive energies of 22 transition metals missed by 0.4 eV per atom on average, and a compound carries its elements' errors in proportion.", "The states at the Fermi level are averaged over about 0.1 eV.", "A label such as Ba1 counts that element's sites, in the structure's order.", "The formation energy is relative to bcc Ba, fcc Ag and hcp Zn."], "structure": {"cell": {"a": 4.062, "c": 12.399}, "sites": [["Ba", "1a", 0, 0, 0], ["Ba", "2g", 0, 0, 0.3363], ["Ag", "2h", 0.5, 0.5, 0.1666], ["Zn", "1d", 0.5, 0.5, 0.5]], "relaxed_in": "r²SCAN", "before_relaxation": {"source": "a guess, made by putting other elements into a structure that a learned potential had relaxed, and scaling its cell", "space_group": "P4/mmm", "cell": {"a": 4.068, "c": 12.433}, "sites": [["Ba", "1a", 0, 0, 0], ["Ba", "2g", 0, 0, 0.322], ["Ag", "2h", 0.5, 0.5, 0.1599], ["Zn", "1d", 0.5, 0.5, 0.5]]}}, "values": {"formation_energy_eV_per_atom": -0.2, "energy_above_hull_meV_per_atom": 41, "cohesive_energy_eV_per_atom": 2.42, "band_gap_eV": 0.0, "states_at_fermi_level_per_eV_per_atom": 0.92, "unenhanced_sommerfeld_coefficient_mJ_per_K2_per_mol_of_atoms": 2.16, "density_g_per_cm3": 5.63, "volume_Å3_per_atom": 34.09, "magnetic_order": "none", "dimensions_of_bonding": 3, "is_polar": false, "nearest_neighbours_Å": {"Ba–Zn": 3.52, "Ba–Ag": 3.54}, "neighbours": {"Ba1": "8 Ag at 3.54 Å and 6 Ba (4 at 4.06 and 2 at 4.17 Å)", "Ba2": "4 Zn at 3.52 Å, 4 Ag at 3.56 Å and 6 Ba (5 at 4.06 and 1 at 4.17 Å)", "Ag": "8 Ba (4 at 3.54 and 4 at 3.56 Å)", "Zn": "8 Ba at 3.52 Å [cube]"}, "lowest_mixture_of_other_formulas": [{"formula": "BaAg", "space_group": "Pnma", "share_of_atoms": 0.667, "formation_energy_eV_per_atom": -0.267, "structure_is_from": "the Materials Project"}, {"formula": "Ba2Zn3", "space_group": "Immm", "share_of_atoms": 0.208, "formation_energy_eV_per_atom": -0.215, "structure_is_from": "Alexandria"}, {"formula": "Ba2Zn", "space_group": "I4/mmm", "share_of_atoms": 0.125, "formation_energy_eV_per_atom": -0.149, "structure_is_from": "the Materials Project"}], "energy_above_that_mixture_meV_per_atom": 41}, "notes_on_the_results": {"notes": ["DFT reaches this structure both by itself and after a learned potential has taken the relaxation's first steps. No distortion of lower symmetry was looked for, except any that an order of spins or orbitals brings, so the crystal may be unstable against one.", "Another structure of this formula, one from Alexandria in space group Pnma, lies 14 meV per atom below the crystal. That structure has a formation energy of −0.214 eV per atom and 36.7 Å³ per atom, and is listed with 24 atoms in its primitive cell. On its own mesh of k-points, that structure's gap is zero in r²SCAN.", "No lower state came from starting with parallel spins."]}, "run_times": {"relaxation_and_ground_state": ["The learned potential PET-MAD, first guess at the structure, which DFT may not use (6 atoms): 11 s on 4 vCPUs (AMD EPYC).", "r²SCAN single point, 12 runs (6 atoms): from 8 s (144 k-points, light settings) to 1.8 min (432 k-points, spin-polarised) on 4 vCPUs (Intel Xeon), summing to 7.0 min.", "r²SCAN relaxation, 2 runs (6 atoms, 4 steps): 29 s (243 k-points) and 42 s (100 k-points, spin-polarised) on 4 vCPUs (Intel Xeon).", "r²SCAN relaxation (6 atoms, 243 k-points, spin-polarised, 4 steps): 10 s on 16 vCPUs (AMD EPYC).", "r²SCAN single point with band energies (6 atoms, 256 k-points, bands at 130 k-points): 31 s on 4 vCPUs (Intel Xeon).", "Together these used 38 vCPU-minutes."]}}